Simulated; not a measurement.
{"formula": "BaSrNi", "space_group": "P2_1/m", "property": "magnetic ground state among collinear orders", "method": {"name": "r²SCAN+rVV10", "program": "dft", "known_error": "On metals of V to Ni other than oxides and halides in our tests, it told rightly whether a magnet has a net moment or is an antiferromagnet in 82 of 96, made strong magnets' net moments 14% too large on average, and gave moments to 13 of 22 that have no magnetic order. Its competing phases and elements may have used any of our builds. Put on one zero, their energies agreed within 0.13 meV per atom in nine of ten, but about one magnetic run in fifty ended in another state."}, "notes": ["The moments are spins alone, and a site's is that within a sphere whose radius is about 0.4 of its atom's shortest bond.", "Plain r²SCAN's moments in the antiferromagnetic metals that we tested were about right where the measured ones are large, but 1 to 2 μB too high where those are about 2 μB or less. Plain r²SCAN also gives moments, small or large, to many metals that have no magnetic order."], "caution": "Some of these results are doubtful; see the notes after them.", "structure": {"cell": {"a": 7.562, "b": 4.212, "c": 7.925, "beta": 99.12}, "sites": [["Ba", "2e", 0.1749, 0.25, 0.2856], ["Sr", "2e", 0.3548, 0.25, 0.7826], ["Ni", "2e", 0.5474, 0.25, 0.483]], "relaxed_in": "r²SCAN+rVV10", "starting_structure": "a calculated one from the Alexandria database"}, "values": {"magnetic_order": "antiferromagnetic", "kind_of_order_is_decided_in_this_method": true, "net_moment_μB_per_formula_unit": 0.0, "site_moments_μB": {"Ni": [0.35, -0.35]}, "list_of_orders": [{"order": "the ground state's order (spins opposed in all of the Ni–Ni pairs at 7.13 Å and none at 7.86 Å)", "energy_meV_per_magnetic_atom": -23}, {"order": "spins opposed in none of the Ni–Ni pairs at 7.13 Å and all at 7.86 Å", "energy_meV_per_magnetic_atom": -9.7}, {"order": "parallel spins", "energy_meV_per_magnetic_atom": 0}, {"order": "spins opposed in all of the Ni–Ni pairs at 7.13 Å and all at 7.86 Å", "energy_meV_per_magnetic_atom": 2.1}]}, "ground_state": {"method": "r²SCAN+rVV10", "program": "dft", "energy_above_hull_meV_per_atom": 73}, "notes_on_the_results": {"notes": ["By their coarse meshes of k-points, the list's energies can be several meV off.", "Another structure of this formula, one from Alexandria in space group C2/m, lies 28 meV per atom below the crystal.", "Spins are parallel out to 6.37 Å, and opposed in all of the Ni–Ni pairs at 7.13 Å and in all at 7.56 Å. The spins form alternating (102) layers, 3.3 Å apart. DFT often gives a metal weak moments that the real one lacks, so this one's may not be real.", "This is the lowest state found from 17 collinear starts. The list's distances and energies, per Ni, are from rougher runs with fewer k-points, on one structure close to the final one. With the two compared states relaxed and with the full k-points, this state lies 17.6 meV per Ni below parallel spins."]}}